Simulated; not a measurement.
{"formula": "Sc6Mo7", "space_group": "R-3m", "property": "Bader charges", "method": {"name": "r²SCAN, with Bader's analysis of the density", "program": "our DFT code", "known_error": "In our tests on over 100 crystals, our DFT code's and VASP's mean charges of an element differed by 0.01 e in the median, and by about 0.3 e at most, in perchlorates, where our DFT code's match a calculation with all the electrons."}, "notes": ["Sites are numbered by element in the order of the structure's list, and are given only where an element's atoms differ by 0.05 e or more.", "A Bader charge is not an oxidation state: in a salt it's usually smaller, and in an alloy it also counts how the atoms share the space.", "Our own script averages the atoms' charges, and gives any maximum of the density on a bond between two like atoms of a non-metal or metalloid to those atoms.", "Electrons between the atoms, as in an electride, count as an atom's unless the density has a maximum there."], "structure": {"cell": {"a": 5.371, "c": 29.597}, "sites": [["Sc", "6c", 0, 0, 0.1681], ["Sc", "6c", 0, 0, 0.3498], ["Sc", "6c", 0, 0, 0.4514], ["Mo", "3a", 0, 0, 0], ["Mo", "18h", 0.1647, 0.8353, 0.7412]], "relaxed_in": "r²SCAN", "starting_structure": "a calculated one from the Alexandria database"}, "values": {"mean_charges_e": {"Sc": 1.28, "Mo": -1.1}, "charges_of_unlike_sites_e": {"Sc1": 1.2, "Sc2": 1.49, "Sc3": 1.15, "Mo1": -0.66, "Mo2": -1.17}, "mean_basin_volumes_Å3": {"Sc": 13.0, "Mo": 24.0}}, "ground_state": {"method": "r²SCAN", "program": "our DFT code", "energy_above_hull_meV_per_atom": 99, "magnetic_order": "none"}, "run_times": {"this_property": ["Our DFT code, r²SCAN single point with Bader charges (13 atoms, 400 k-points): 44 s on 4 vCPUs (Intel Xeon)."]}}